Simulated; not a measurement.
{"formula": "Mg2RhSn2", "space_group": "C2/m", "property": "Bader charges", "method": {"name": "r²SCAN, with Bader's analysis of the density", "program": "our DFT code", "known_error": "In our tests on over 100 crystals, our DFT code's and VASP's mean charges of an element differed by 0.01 e in the median, and by about 0.3 e at most, in perchlorates, where our DFT code's match a calculation with all the electrons."}, "notes": ["Sites are numbered by element in the order of the structure's list, and are given only where an element's atoms differ by 0.05 e or more.", "A Bader charge is not an oxidation state: in a salt it's usually smaller, and in an alloy it also counts how the atoms share the space.", "Our own script averages the atoms' charges, and gives any maximum of the density on a bond between two like atoms of a non-metal or metalloid to those atoms.", "Electrons between the atoms, as in an electride, count as an atom's unless the density has a maximum there.", "The values leave out spin–orbit coupling."], "structure": {"cell": {"a": 9.986, "b": 4.243, "c": 10.974, "beta": 112.77}, "sites": [["Mg", "4i", 0.0189, 0, 0.1849], ["Mg", "4i", 0.1814, 0, 0.6408], ["Rh", "4i", 0.2983, 0, 0.1774], ["Sn", "4i", 0.3407, 0, 0.9492], ["Sn", "4i", 0.4549, 0, 0.6094]], "relaxed_in": "r²SCAN", "starting_structure": "a calculated one from the Alexandria database"}, "values": {"mean_charges_e": {"Mg": 1.55, "Rh": -1.82, "Sn": -0.64}, "charges_of_unlike_sites_e": {"Sn1": -0.08, "Sn2": -1.2}, "mean_basin_volumes_Å3": {"Mg": 7.2, "Rh": 29.2, "Sn": 31.8}}, "ground_state": {"method": "r²SCAN", "program": "our DFT code", "energy_above_hull_meV_per_atom": 63, "magnetic_order": "none"}, "run_times": {"this_property": ["Our DFT code, r²SCAN single point with Bader charges (10 atoms, 540 k-points): 15 s on 16 vCPUs (AMD EPYC)."]}}